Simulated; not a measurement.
{"formula": "InAl3As4", "space_group": "P-43m", "property": "a dopant's or impurity's charge states, levels and formation energy", "of": {"defect": "Cr on In's site"}, "series": ["Guests on In's site in InAl3As4 (P-43m)", "Cr on In's site in different crystals"], "results": {"r²SCAN": {"method": {"name": "r²SCAN supercell at one k-point, searched from several starting structures in PBEsol, corrected for its size, and set against HSE06's band edges, with the energies of the states that are stable or nearly so from a larger supercell of 96 atoms", "program": "VASP 6.6.1 for the supercells and the alignment of the band edges, and our DFT code for the host's permittivities, gap in HSE06 and competing phases, with our own scripts for the search, the relaxations and the size correction", "known_error": "As it's run here, against 45 measured levels of 3d metals on a site (19 in Si or Ge), this method was 0.21 eV off on average, or 17% of the gap (101% at worst), and mostly too high, where guessing mid-gap is 24% off. Any that it didn't find in the gap (8) count as at its edge. That missed our pass mark, since it often mistook the change from one guest to another. As it's run here, 30 levels of 3d metals were 0.19 eV from measured ones on average, or 22% of their mean depth, and mostly too high. Any that it didn't find in the gap (1) count as at its edge. The tests of the method as it's run here weren't blind: the calculation, and our rules for which values count, were refined after results on those cases had been seen, though nothing was fitted to them. With earlier builds and no larger supercell, a blind test passed our mark on 28 levels of Ti to Cu, nearly all in tetrahedral semiconductors, whose depths were 0.18 eV from measured ones on average (21% of the mean depth), though both in gaps of over 3.5 eV were 0.8 eV too high. Formation energies were checked only for 8 interstitial 3d metals in Si, and were 0.43 eV (16%) from measured ones on average, and mostly too low.", "formation_energies": "They are VASP's, all lowered by 0.02 eV, which is our DFT code's difference from it on single points at a charge of 0, each with its own elements. That is because VASP's PAW files here are lighter."}, "values": {"host_band_gap_in_HSE06_eV": 2.15, "stable_charges": [1, 0, -1, -2], "transition_levels": [{"charges": "+1/0", "above_valence_band_eV": 0.47, "below_conduction_band_eV": 1.68}, {"charges": "0/-1", "above_valence_band_eV": 1.21, "below_conduction_band_eV": 0.94}, {"charges": "-1/-2", "above_valence_band_eV": 1.9, "below_conduction_band_eV": 0.25}], "formation_energy_with_fermi_level_at_valence_band_top_eV": {"+1": 0.92, "0": 1.4, "-1": 2.61, "-2": 4.51}, "formation_energy_with_fermi_level_in_mid_gap_eV": 1.4, "growth_for_these_energies": {"favours_the_defect": "most", "chemical_potentials_from_elements_at_0_K_eV": {"Cr": -0.02, "In": -0.01}, "in_equilibrium_with": ["the phases into which the crystal would decompose, in its place", "solid InAs from the Materials Project", "solid CrAs from the Materials Project"]}, "unpaired_electrons": {"+1": 2, "0": 3, "-1": 4, "-2": 5}}, "bader_charges": {"method": "Bader's partition of r²SCAN's density in our DFT code, on VASP's structures and spins, in units of e. They are usually much smaller than formal charges.", "by_the_cell's_charge": {"+1": {"guest": 1.05, "atom_that_it_replaces": 0.83, "nearest_neighbours": [{"element": "As", "count": 4, "mean_charge": -1.67, "in_the_perfect_crystal": -1.78}]}, "0": {"guest": 1.04, "atom_that_it_replaces": 0.83, "nearest_neighbours": [{"element": "As", "count": 4, "mean_charge": -1.82, "in_the_perfect_crystal": -1.78}]}, "−1": {"guest": 0.95, "atom_that_it_replaces": 0.83, "nearest_neighbours": [{"element": "As", "count": 4, "mean_charge": -1.93, "in_the_perfect_crystal": -1.78}]}, "−2": {"guest": 0.75, "atom_that_it_replaces": 0.83, "nearest_neighbours": [{"element": "As", "count": 4, "mean_charge": -2.01, "in_the_perfect_crystal": -1.78}]}}}, "second_code": {"method": "Our DFT code repeated the stable states in r²SCAN as single points on VASP's structures and spins, with its own PAW files and its own energies of the elements. It then searched each for a lower electronic state, with the spin free and the atoms held. The structures, the band edges, any change in a larger supercell and any hydrogen-like estimate are taken from the first calculation, so those aren't checked.", "levels_above_valence_band": {"(+1/0)": {"VASP_eV": 0.47, "dft_eV": 0.49, "difference_as_percent_of_the_gap": 0.5}, "(0/−1)": {"VASP_eV": 1.21, "dft_eV": 1.23, "difference_as_percent_of_the_gap": 0.7}, "(−1/−2)": {"VASP_eV": 1.9, "dft_eV": 1.92, "difference_as_percent_of_the_gap": 0.9}}, "formation_energy_from_the_elements_in_mid_gap": {"VASP_eV": 1.4, "dft_eV": 1.38, "difference_as_percent": -1.6}, "search_by_charge": {"+1": "It found no state more than 0.05 eV lower.", "0": "It found no state more than 0.05 eV lower.", "−1": "It found no state more than 0.05 eV lower.", "−2": "It found no state more than 0.05 eV lower."}}}, "HSE06": {"method": {"name": "HSE06 supercell at one k-point, with the atoms relaxed from where r²SCAN left them after a search in PBEsol, and corrected for its size, with r²SCAN's changes of energy in a larger supercell of 96 atoms", "program": "Our DFT code, after the semilocal runs in VASP 6.6.1, with our own scripts for the search, the relaxations and the size correction", "known_error": "As it's run here, against 45 measured levels of 3d metals on a site (19 in Si or Ge), this method was 0.18 eV off on average, or 16% of the gap (101% at worst), where guessing mid-gap is 24% off. Any that it didn't find in the gap (7) count as at its edge. That missed our pass mark, since it often mistook the change from one guest to another. As it's run here, 30 levels of 3d metals were 0.18 eV from measured ones on average, or 21% of their mean depth. Any that it didn't find in the gap (5) count as at its edge. The tests of the method as it's run here weren't blind: the calculation, and our rules for which values count, were refined after results on those cases had been seen, though nothing was fitted to them."}, "values": {"host_band_gap_eV": 2.15, "stable_charges": [1, 0, -1, -2], "transition_levels": [{"charges": "+1/0", "above_valence_band_eV": 0.21, "below_conduction_band_eV": 1.94}, {"charges": "0/-1", "above_valence_band_eV": 0.94, "below_conduction_band_eV": 1.21}, {"charges": "-1/-2", "above_valence_band_eV": 1.95, "below_conduction_band_eV": 0.2}], "capture_of_a_carrier": {"charge_before": 0, "captures": "electron", "zero_phonon_line_eV": 1.21, "relaxation_energy_eV": 0.19, "mean_phonon_energy_meV": 31, "huang_rhys_factor": 6.1, "classical_barrier_to_nonradiative_capture_eV": 1.38, "emission_peak_if_radiative_eV": 1.02, "emission_width_at_300_K_eV": 0.25}}}, "DD-RSH-CAM": {"method": {"name": "DD-RSH-CAM supercell at one k-point, with the atoms relaxed from where r²SCAN left them after a search in PBEsol, and corrected for its size, with r²SCAN's changes of energy in a larger supercell of 96 atoms", "program": "Our DFT code, after the semilocal runs in VASP 6.6.1, with our own scripts for the search, the relaxations and the size correction", "known_error": "As it's run here, against 42 measured levels of 3d metals on a site (19 in Si or Ge), this method was 0.23 eV off on average, or 19% of the gap (89% at worst), where guessing mid-gap is 24% off. Any that it didn't find in the gap (7) count as at its edge. That missed our pass mark, since it often mistook the change from one guest to another. It gave no value for 3 more. As it's run here, 27 levels of 3d metals were 0.44 eV from measured ones on average, or 51% of their mean depth. We count that as a miss. Any that it didn't find in the gap (7) count as at its edge. It gave no value for 3 more, which may be the harder ones. The tests of the method as it's run here weren't blind: the calculation, and our rules for which values count, were refined after results on those cases had been seen, though nothing was fitted to them."}, "values": {"host_band_gap_eV": 2.26, "stable_charges": [1, 0, -1], "transition_levels": [{"charges": "+1/0", "above_valence_band_eV": 0.06, "below_conduction_band_eV": 2.2}, {"charges": "0/-1", "above_valence_band_eV": 0.7, "below_conduction_band_eV": 1.56}], "capture_of_a_carrier": {"charge_before": 0, "captures": "electron", "zero_phonon_line_eV": 1.56, "relaxation_energy_eV": 0.21, "mean_phonon_energy_meV": 31, "huang_rhys_factor": 6.7, "classical_barrier_to_nonradiative_capture_eV": 2.23, "emission_peak_if_radiative_eV": 1.35, "emission_width_at_300_K_eV": 0.26}}}}, "formation_energy_from_the_elements_in_mid_gap": {"about": "The guest comes from its element at 0 K, and any atom that it replaces returns to its own, so no compound limits their chemical potentials. The Fermi level is in the middle of HSE06's gap, and each method has its own lowest charge there. The elements have r²SCAN's structures and magnetic orders in each method, but for weak moments and moves worth under 0.05 eV, and any change that r²SCAN found in a larger supercell is added in each. Unless it's noted otherwise, the r²SCAN and rev-vdW-DF2 values are VASP's, shifted by our DFT code's difference from it on single points in r²SCAN. The HSE06 value comes from the same code and supercells as its levels, with no dispersion forces. The rev-vdW-DF2 value comes from single points in VASP on r²SCAN's structures and spins, at each charge within 0.5 eV of the lowest in r²SCAN. HSE06's and rev-vdW-DF2's formation energies haven't been checked against measurements. The charge in mid-gap is 0 in r²SCAN, −1 in HSE06, 0 in rev-vdW-DF2. HSE06's value rests on elemental Cr, and a hybrid is poorly suited to a magnetic metal.", "r²SCAN": {"program": "VASP, shifted towards our DFT code", "charge": 0, "energy_eV": 1.38}, "HSE06": {"program": "our DFT code", "charge": -1, "energy_eV": 1.1, "by_charge_with_fermi_level_at_valence_band_top_eV": {"+1": 1.03, "0": 1.23, "−1": 2.17, "−2": 4.13}}, "rev-vdW-DF2": {"program": "VASP, shifted towards our DFT code", "charge": 0, "energy_eV": 1.49}, "agreement": {"on_the_sign": "they agree", "spread_eV": 0.39, "spread_as_percent_of_the_mean_size": 29}}, "explaining_quantities": {"about": "These are for the first supercell, and the charges that came out stable, except those whose energy is only an estimate. Each functional relaxes from the last one's structure, and stops once it's predicted to gain under 8 meV more (16 in r²SCAN, after its first step), so distances may be a few hundredths of an Å off its own minimum, or still the last one's. One k-point can split bonds that should be equal, by as much as 6% for a soft centre in a narrow gap, and so a splitting of that size doesn't show a real distortion. A guest's move off its site may be false too. Orbitals are Kohn–Sham ones at the supercell's one k-point, which misses the band edges, and count from that functional's own valence-band top with no correction for the cell's charge, so they aren't transition levels. The nearest atoms needn't all be bonded.", "host_band_edges_on_r²SCAN's_structure_with_the_mean_potentials_aligned": {"r²SCAN": {"valence_band_top_eV": 0.0, "conduction_band_bottom_eV": 1.87}, "HSE06": {"valence_band_top_eV": -0.21, "conduction_band_bottom_eV": 1.94}}, "host_static_permittivity_in_r²SCAN_principal_values": [11.2, 11.2, 11.2], "r²SCAN": {"moments_and_shares": "within VASP's atomic spheres", "nearest_atoms_of_the_replaced_atom_Å": {"As": [2.61, 2.61, 2.61, 2.61]}, "by_charge": {"+1": {"nearest_atoms_Å": {"As": [2.44, 2.44, 2.44, 2.44]}, "guest_off_its_site_Å": 0.02, "largest_move_of_a_host_atom_Å": 0.18, "the_cell's_moment_μB": 2, "moment_on_the_guest_μB": 2.62, "highest_filled_orbital": {"eV": -0.47, "percent_on_the_guest": 3}, "lowest_empty_orbital": {"eV": 0.46, "percent_on_the_guest": 56}}, "0": {"nearest_atoms_Å": {"As": [2.47, 2.47, 2.48, 2.48]}, "guest_off_its_site_Å": 0.1, "largest_move_of_a_host_atom_Å": 0.19, "the_cell's_moment_μB": 3, "moment_on_the_guest_μB": 2.95, "highest_filled_orbital": {"eV": 0.28, "percent_on_the_guest": 52}, "lowest_empty_orbital": {"eV": 0.85, "percent_on_the_guest": 63}}, "-1": {"nearest_atoms_Å": {"As": [2.5, 2.51, 2.51, 2.51]}, "guest_off_its_site_Å": 0.0, "largest_move_of_a_host_atom_Å": 0.13, "the_cell's_moment_μB": 4, "moment_on_the_guest_μB": 3.3, "highest_filled_orbital": {"eV": 0.81, "percent_on_the_guest": 66}, "lowest_empty_orbital": {"eV": 1.33, "percent_on_the_guest": 71}}, "-2": {"nearest_atoms_Å": {"As": [2.52, 2.52, 2.52, 2.52]}, "guest_off_its_site_Å": 0.01, "largest_move_of_a_host_atom_Å": 0.1, "the_cell's_moment_μB": 5, "moment_on_the_guest_μB": 3.58, "highest_filled_orbital": {"eV": 1.47, "percent_on_the_guest": 77}, "lowest_empty_orbital": {"eV": 2.37, "percent_on_the_guest": 1}}}}, "HSE06": {"moments_and_shares": "Hirshfeld's and Voronoi's, in our DFT code", "nearest_atoms_of_the_replaced_atom_Å": {"As": [2.6, 2.6, 2.6, 2.6]}, "by_charge": {"+1": {"nearest_atoms_Å": {"As": [2.46, 2.46, 2.46, 2.46]}, "guest_off_its_site_Å": 0.02, "largest_move_of_a_host_atom_Å": 0.16, "the_cell's_moment_μB": 2, "moment_on_the_guest_μB": 3.1, "highest_filled_orbital": {"eV": -0.52, "percent_on_the_guest": 1}, "lowest_empty_orbital": {"eV": 0.74, "percent_on_the_guest": 36}}, "0": {"nearest_atoms_Å": {"As": [2.48, 2.48, 2.49, 2.49]}, "guest_off_its_site_Å": 0.1, "largest_move_of_a_host_atom_Å": 0.17, "the_cell's_moment_μB": 3, "moment_on_the_guest_μB": 3.32, "highest_filled_orbital": {"eV": -0.07, "percent_on_the_guest": 22}, "lowest_empty_orbital": {"eV": 1.22, "percent_on_the_guest": 46}}, "-1": {"nearest_atoms_Å": {"As": [2.52, 2.52, 2.52, 2.52]}, "guest_off_its_site_Å": 0.0, "largest_move_of_a_host_atom_Å": 0.12, "the_cell's_moment_μB": 4, "moment_on_the_guest_μB": 3.71, "highest_filled_orbital": {"eV": 0.36, "percent_on_the_guest": 33}, "lowest_empty_orbital": {"eV": 2.02, "percent_on_the_guest": 55}}, "-2": {"nearest_atoms_Å": {"As": [2.53, 2.53, 2.53, 2.53]}, "guest_off_its_site_Å": 0.0, "largest_move_of_a_host_atom_Å": 0.08, "the_cell's_moment_μB": 5, "moment_on_the_guest_μB": 4.18, "highest_filled_orbital": {"eV": 1.22, "percent_on_the_guest": 54}, "lowest_empty_orbital": {"eV": 2.66, "percent_on_the_guest": 2}}}}, "DD-RSH-CAM": {"moments_and_shares": "Hirshfeld's and Voronoi's, in our DFT code", "nearest_atoms_of_the_replaced_atom_Å": {"As": [2.61, 2.61, 2.61, 2.61]}, "by_charge": {"+1": {"nearest_atoms_Å": {"As": [2.49, 2.49, 2.49, 2.5]}, "guest_off_its_site_Å": 0.02, "largest_move_of_a_host_atom_Å": 0.14, "the_cell's_moment_μB": 2, "moment_on_the_guest_μB": 3.48, "highest_filled_orbital": {"eV": -0.52, "percent_on_the_guest": 1}, "lowest_empty_orbital": {"eV": 0.75, "percent_on_the_guest": 26}}, "0": {"nearest_atoms_Å": {"As": [2.5, 2.5, 2.51, 2.51]}, "guest_off_its_site_Å": 0.12, "largest_move_of_a_host_atom_Å": 0.17, "the_cell's_moment_μB": 3, "moment_on_the_guest_μB": 3.47, "highest_filled_orbital": {"eV": -0.25, "percent_on_the_guest": 12}, "lowest_empty_orbital": {"eV": 1.38, "percent_on_the_guest": 43}}, "-1": {"nearest_atoms_Å": {"As": [2.55, 2.55, 2.55, 2.55]}, "guest_off_its_site_Å": 0.0, "largest_move_of_a_host_atom_Å": 0.1, "the_cell's_moment_μB": 4, "moment_on_the_guest_μB": 3.77, "highest_filled_orbital": {"eV": 0.07, "percent_on_the_guest": 18}, "lowest_empty_orbital": {"eV": 2.65, "percent_on_the_guest": 42}}}}}, "structure": {"host": {"relaxed_in": "r²SCAN", "relaxed_by": "our DFT code", "cell": {"a": 5.781}, "sites": [["In", "1a", 0, 0, 0], ["Al", "3c", 0, 0.5, 0.5], ["As", "4e", 0.2605, 0.2605, 0.2605]], "starting_structure": "an ordered model of a disordered alloy, made by putting other elements into a structure from the Materials Project or the Crystallography Open Database and relaxing it with the learned potential PET-OMat"}, "defect_in_r²SCAN": {"supercell_vectors_Å": [[-5.781, -5.781, 5.781], [-5.781, 5.781, 5.781], [-5.781, 0.0, -11.561]], "the_16_nearest_atoms_from_the_guest_by_charge_Å": {"+1": [["As", 1.42, 1.4, 1.4], ["As", -1.41, 1.4, -1.41], ["As", -1.41, -1.41, 1.41], ["As", 1.42, -1.41, -1.41], ["Al", 0.05, -2.87, 2.86], ["Al", -0.03, 2.87, 2.87], ["Al", -0.04, -2.87, -2.87], ["Al", -2.87, -2.88, -0.04], ["Al", -2.88, 2.87, 0.04], ["Al", 2.88, -2.87, 0.03], ["Al", 0.04, 2.87, -2.89], ["Al", -2.87, 0.03, 2.88], ["Al", -2.88, -0.04, -2.88], ["Al", 2.89, -0.04, 2.87], ["Al", 2.89, 2.87, -0.05], ["Al", 2.88, 0.03, -2.89]], "0": [["As", 1.52, -1.29, -1.47], ["As", -1.51, -1.28, 1.47], ["As", 1.42, 1.49, 1.38], ["As", -1.43, 1.5, -1.37], ["Al", -0.01, -2.73, -2.84], ["Al", 0.01, -2.73, 2.85], ["Al", -2.9, -2.75, 0.02], ["Al", 2.9, -2.75, -0.01], ["Al", -2.88, 0.09, -2.84], ["Al", 2.88, 0.09, 2.85], ["Al", 0.0, 2.94, -2.84], ["Al", -0.01, 2.94, 2.85], ["Al", 2.88, 2.96, -0.02], ["Al", 2.93, 0.11, -2.91], ["Al", -2.88, 2.96, 0.03], ["Al", -2.93, 0.11, 2.92]], "-1": [["As", -1.48, -1.38, 1.48], ["As", 1.48, -1.38, -1.48], ["As", -1.48, 1.38, -1.48], ["As", 1.48, 1.38, 1.48], ["Al", 2.85, 2.82, 0.02], ["Al", -2.86, 2.82, -0.02], ["Al", 0.02, 2.83, 2.85], ["Al", -0.02, 2.82, -2.86], ["Al", 2.86, -2.82, -0.03], ["Al", -2.86, -2.82, 0.02], ["Al", -0.02, -2.83, 2.86], ["Al", 0.02, -2.83, -2.86], ["Al", 2.9, 0.02, 2.91], ["Al", -2.9, 0.01, -2.91], ["Al", -2.92, -0.02, 2.91], ["Al", 2.91, -0.02, -2.91]], "-2": [["As", 1.45, 1.45, 1.46], ["As", -1.44, -1.47, 1.45], ["As", -1.45, 1.45, -1.46], ["As", 1.44, -1.47, -1.45], ["Al", 2.85, 2.85, 0.03], ["Al", -2.85, 2.85, -0.03], ["Al", 0.02, 2.85, 2.85], ["Al", -0.03, 2.85, -2.85], ["Al", -2.85, -0.06, 2.85], ["Al", 2.85, -0.06, -2.85], ["Al", 2.85, 0.03, 2.86], ["Al", -2.85, 0.03, -2.86], ["Al", 2.85, -2.88, -0.05], ["Al", -2.86, -2.88, 0.05], ["Al", 0.05, -2.88, -2.86], ["Al", -0.05, -2.88, 2.86]]}}}, "notes": {"on all the methods": ["Charges from +3 to −3 were calculated, in a supercell of 48 atoms whose images lie 10.0 Å apart. There, at one mean-value k-point, away from Γ, VASP relaxed 52 defect structures with PBEsol, and then, with r²SCAN, the best at each charge that the defect held. A relaxation stops, often at its first step in the second functional, once it is predicted to gain under 4 meV more in the first or 8 meV in the second (16 after its first step), and that gain is counted. One that runs out of steps may have up to 50 meV left. The size correction (after Kumagai and Oba) uses a static permittivity of 11.2. Of the structures in PBEsol, 16 began from random distortions, at charges of +1, 0, −1 and −2. Where PBEsol left other forms near the best there, the lowest few were relaxed in r²SCAN too. That stage found no clearly lower state that is counted.", "Only the nearest neighbours are listed, so longer bonds may be left out.", "Every value leaves out spin–orbit coupling, which in r²SCAN narrows the host's gap by 0.10 eV (5%).", "The host was relaxed with its symmetry kept. On a coarser k-mesh that both codes took, VASP's gap with the supercell's PAW files differs from our DFT code's in HSE06 by +0.001 eV (+0.0%), and in DD-RSH-CAM by +0.015 eV (+0.7%).", "DD-RSH-CAM's share of exact exchange comes from the electronic permittivity in r²SCAN, and wasn't made self-consistent. Fitted to the screening in the random-phase approximation on r²SCAN's bands, its inverse range is 1.19 Å⁻¹.", "The search can still miss a lower structure. In 91 settled defects of a random sample, twelve further random starting structures at each charge that they held lowered the least energy at some Fermi level by over 0.1 eV in 11, in r²SCAN's first supercell. The median of those falls was 0.4 eV (17% of the gap), and the largest 1.9 eV. Counting unstable charges too, 27 of 424 states fell by over 0.1 eV. This record's values include no such further random structures.", "To scale any error here, 0.1 eV is 4.6% of this crystal's gap in HSE06. The tests and other runs of ours that the methods' notes cite mostly used earlier builds of the programs."], "on r²SCAN": ["Aligned by the mean electrostatic potential, HSE06's valence-band top lies 0.21 eV below r²SCAN's, and its conduction-band bottom 0.07 eV above r²SCAN's, whose gap is 1.87 eV with the supercell's settings. Unless it is said below, a deep level stays put while those edges move, so its depth changes by that edge's shift.", "With r²SCAN, VASP also relaxed the states that are stable or nearly so in a larger supercell, of 96 atoms whose images lie 14.2 Å apart, and corrected them likewise. That changed their energies by −0.12 eV at +1, −0.08 eV at 0, −0.01 eV at −1 and −0.07 eV at −2. The results include those changes, while the structures and the relaxation that follows a capture are the first cell's. Any other charge takes the change of the nearest one that was repeated. Counting from the valence-band top, the first cell alone gave (+1/0) at 0.43 eV; (0/−1) at 1.14 eV; (−1/−2) at 1.97 eV.", "At a charge of +1, with two unpaired electrons and 81% of the atoms' spin on one Cr, it has 4 As at 2.44 Å, where In had 4 As at 2.61 Å. At a charge of 0, with three unpaired electrons and 88% of the atoms' spin on one Cr, it has 4 As at 2.48 Å, where In had 4 As at 2.61 Å. At a charge of −1, with four unpaired electrons and 92% of the atoms' spin on one Cr, it has 4 As at 2.51 Å, where In had 4 As at 2.61 Å. At a charge of −2, with five unpaired electrons and 92% of the atoms' spin on one Cr, it has 4 As at 2.52 Å, where In had 4 As at 2.61 Å.", "These energies put the crystal 11 meV per atom above its competing phases of other formulas, which is within the functional's error, so it is taken as level with them, which narrows the chemical potentials' range or fixes them.", "Of that relaxation, 0.04 eV is the correction for the cell's size, mostly for the ions' polarisation beyond it. The motion and its forces are only those within the cell. By the forces that set off that motion, the phonons' mean energy is 29 meV, and so the Huang–Rhys factor is 5.5. That makes the band 0.16 eV wide at half its height in the cold, and 0.22 eV at 300 K. The two states' parabolas cross 1.8 eV up, which is the classical barrier to capture without light. Any error in HSE06's gap passes into these energies. Stiff modes rule the phonons' mean energy, so the Huang–Rhys factor is a lower bound. This isn't the light of a transition within Cr's own d or f shells, which wasn't calculated. In our tests of an earlier version of this method in GaN, emission peaks were 0.15 to 0.9 eV too low, or 4 to 26% of its gap.", "Where Cr has a partly filled d or f shell, its levels are less sure, since r²SCAN misplaces such a shell. That near the conduction-band bottom, and at so high a charge, (−1/−2) may not lie in the gap at all, given the error of the correction for the cell's size.", "No formation energy is given at a charge of +3 or −3, where the spin that lay lowest in PBEsol had some of its charge in a band, so that the one that was kept may be an excited state.", "The chemical potentials rest on energies at 0 K in r²SCAN, by our DFT code, of the elements, the host and any competing phases, each relaxed within its symmetry and searched for lower magnetic states in small cells. Those phases were picked from lists of known and predicted crystals by earlier calculations and learned potentials' estimates, so one may have been missed. Unmeasured cells that seem to be only the host with a little of the guest weren't counted.", "The formation energy depends only on the difference between the two chemical potentials, and other pairs may give the same."], "on HSE06": ["Our DFT code then relaxed the perfect cell and eight of the defect's structures in HSE06, on the same lattice. The perfect cell's atoms moved by up to 0.01 Å, which gained 0.00 eV, and the defect's structures were given the same moves beforehand. The valence-band top and the gap of 2.15 eV are HSE06's by our DFT code for the crystal's own cell, whose atoms were relaxed likewise, but on a k-mesh and with its symmetry kept. That hardly changed the gap.", "At each structure's end our DFT code searched for a lower electronic state, with the net spin free. The atoms were held in that search, so it can miss a state that is lower only once they have moved. At a charge of +3 it found a state 0.80 eV lower, with a net moment of 0.0 μB, which isn't counted, since a carrier is in a band or a wide orbital there, which gains too much by exchange with itself in so small a cell. At a charge of −3 it found a state 2.68 eV lower, with a net moment of 4.0 μB, which isn't counted, since a carrier is in a band or a wide orbital there, which gains too much by exchange with itself in so small a cell.", "With r²SCAN, VASP also relaxed the states that are stable or nearly so in a larger supercell, of 96 atoms whose images lie 14.2 Å apart, and corrected them likewise. That changed their energies by −0.12 eV at +1, −0.08 eV at 0, −0.01 eV at −1 and −0.07 eV at −2. HSE06 wasn't run in that cell, and its energies at those charges are given the same changes. Any other charge takes the change of the nearest one that was repeated.", "At a charge of +1, with two unpaired electrons and 74% of the atoms' spin on one Cr, it has 4 As at 2.46 Å, where In had 4 As at 2.60 Å. At a charge of 0, with three unpaired electrons and 89% of the atoms' spin on one Cr, it has 4 As at 2.49 Å, where In had 4 As at 2.60 Å. At a charge of −1, with four unpaired electrons and 93% of the atoms' spin on one Cr, it has 4 As at 2.52 Å, where In had 4 As at 2.60 Å. At a charge of −2, with five unpaired electrons and 84% of the atoms' spin on one Cr, it has 4 As at 2.53 Å, where In had 4 As at 2.60 Å.", "The defect's own relaxation in HSE06 gained 0.02 eV at +3, 0.02 eV at +1, 0.01 eV at 0, 0.01 eV at −1, 0.01 eV at −2 and 0.07 eV at −3.", "The atoms then move, by 2.4 amu^½ Å in mass-weighted distance, and give 0.19 eV to phonons, so the emission peaks at 1.02 eV. Of that relaxation, 0.05 eV is the correction for the cell's size, mostly for the ions' polarisation beyond it. The motion and its forces are only those within the cell. By the forces that set off that motion, the phonons' mean energy is 31 meV, and so the Huang–Rhys factor is 6.1. That makes the band 0.18 eV wide at half its height in the cold, and 0.25 eV at 300 K. The two states' parabolas cross 1.4 eV up, which is the classical barrier to capture without light. Any error in HSE06's gap passes into these energies. Stiff modes rule the phonons' mean energy, so the Huang–Rhys factor is a lower bound. This isn't the light of a transition within Cr's own d or f shells, which wasn't calculated. This hybrid's light, as it's calculated here, wasn't checked against measurement.", "Where Cr has a partly filled d or f shell, its levels are less sure, since its starting structures and spins come from semilocal functionals, and a hybrid too can misplace such a shell. That near the conduction-band bottom, and at so high a charge, (−1/−2) may not lie in the gap at all, given the error of the correction for the cell's size."], "on DD-RSH-CAM": ["Our DFT code then relaxed the perfect cell and eight of the defect's structures in DD-RSH-CAM, on the same lattice. The perfect cell's atoms hardly moved. The valence-band top and the gap of 2.26 eV are DD-RSH-CAM's by our DFT code for the crystal's own cell, whose atoms were relaxed likewise, but on a k-mesh and with its symmetry kept. That hardly changed the gap. DD-RSH-CAM's share of exact exchange falls from 100% at short range to 11% at long range, which is the inverse of the crystal's electronic permittivity, and is half way between at 0.4 Å.", "At each structure's end our DFT code searched for a lower electronic state, with the net spin free. The atoms were held in that search, so it can miss a state that is lower only once they have moved. At a charge of +3 it found a state 2.29 eV lower, with a net moment of 0.0 μB, which isn't counted, since a carrier is in a band or a wide orbital there, which gains too much by exchange with itself in so small a cell.", "With r²SCAN, VASP also relaxed the states that are stable or nearly so in a larger supercell, of 96 atoms whose images lie 14.2 Å apart, and corrected them likewise. That changed their energies by −0.12 eV at +1, −0.08 eV at 0, −0.01 eV at −1 and −0.07 eV at −2. DD-RSH-CAM wasn't run in that cell, and its energies at those charges are given the same changes. Any other charge takes the change of the nearest one that was repeated.", "As the Fermi level rises through the gap, the defect's charge goes from +1 to 0, then −1. (+1/0) lies 0.06 eV above the valence-band top and 2.20 eV below the conduction-band bottom. (0/−1) lies 0.70 eV above the valence-band top and 1.56 eV below the conduction-band bottom.", "That puts (+1/0) 1.68 eV, (0/−1) 0.94 eV and (−1/−2) 0.25 eV below HSE06's conduction-band bottom.", "At a charge of +1, with two unpaired electrons and 70% of the atoms' spin on one Cr, it has 4 As at 2.49 Å, where In had 4 As at 2.61 Å. At a charge of 0, with three unpaired electrons and 87% of the atoms' spin on one Cr, it has 4 As at 2.51 Å, where In had 4 As at 2.61 Å. At a charge of −1, with four unpaired electrons and 94% of the atoms' spin on one Cr, it has 4 As at 2.55 Å, where In had 4 As at 2.61 Å.", "In DD-RSH-CAM some of the charge is in a band at a charge of −3, so that state is left out.", "The defect's own relaxation in DD-RSH-CAM gained 0.03 eV at +3, 0.07 eV at +1, 0.02 eV at 0, 0.04 eV at −1 and 0.01 eV at −2.", "At a charge of 0 the defect can capture an electron from the conduction-band bottom, which frees 1.56 eV. The atoms then move, by 2.6 amu^½ Å in mass-weighted distance, and give 0.21 eV to phonons, so the emission peaks at 1.35 eV. Of that relaxation, 0.05 eV is the correction for the cell's size, mostly for the ions' polarisation beyond it. The motion and its forces are only those within the cell. By the forces that set off that motion, the phonons' mean energy is 31 meV, and so the Huang–Rhys factor is 6.7. That makes the band 0.19 eV wide at half its height in the cold, and 0.26 eV at 300 K. The two states' parabolas cross 2.2 eV up, which is the classical barrier to capture without light. Any error in DD-RSH-CAM's gap passes into these energies. Stiff modes rule the phonons' mean energy, so the Huang–Rhys factor is a lower bound. This isn't the light of a transition within Cr's own d or f shells, which wasn't calculated. This hybrid's light, as it's calculated here, wasn't checked against measurement.", "Where Cr has a partly filled d or f shell, its levels are less sure, since its starting structures and spins come from semilocal functionals, and a hybrid too can misplace such a shell.", "The level (+1/0) lies so near the valence-band top that the charge +1 may not be stable."]}, "run_times": ["HSE06 single point, with a search for lower states, in our DFT code, 2 runs (48 atoms): 164 to 867 s each on 8 vCPUs (AMD EPYC, Intel Xeon).", "HSE06 relaxation, with a search for lower states, in our DFT code, 9 runs (48 atoms): 103 to 1,311 s each on 8 vCPUs (AMD EPYC, Intel Xeon).", "HSE06 band edges of the host in our DFT code, 2 runs (8 atoms): 9 to 19 s each on 16 vCPUs (AMD EPYC, Intel Xeon).", "HSE06 relaxation of the host's own cell in our DFT code (8 atoms): 13 s on 8 vCPUs (AMD EPYC).", "DD-RSH-CAM single point, with a search for lower states, in our DFT code, 2 runs (48 atoms): 295 to 767 s each on 8 vCPUs (AMD EPYC, Intel Xeon).", "DD-RSH-CAM relaxation, with a search for lower states, in our DFT code, 9 runs (48 atoms): 132 to 2,498 s each on 8 vCPUs (AMD EPYC, Intel Xeon).", "DD-RSH-CAM band edges of the host in our DFT code, 2 runs (8 atoms): 11 to 12 s each on 16 vCPUs (AMD EPYC).", "DD-RSH-CAM relaxation of the host's own cell in our DFT code (8 atoms): 19 s on 8 vCPUs (AMD EPYC).", "HSE06 single point of a reference in our DFT code, 2 runs (1 to 2 atoms): 20 to 29 s each on 8 vCPUs (AMD EPYC).", "r²SCAN single point, with a search for lower states, in our DFT code, 5 runs (48 atoms): 41 to 133 s each on 8 vCPUs (AMD EPYC, Intel Xeon).", "r²SCAN single point of a reference in our DFT code, 2 runs (1 to 2 atoms): 8 to 11 s each on 8 vCPUs (AMD EPYC, Intel Xeon)."]}